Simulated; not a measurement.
{"formula": "Y6PdGe2", "space_group": "P-62m", "property": "orbital make-up of the electronic states", "method": {"name": "r²SCAN, with Löwdin's projections of the states", "program": "our DFT code", "known_error": "In our tests on 61 crystals, our DFT code and VASP agreed within 0.05 eV on a centre and 1 point on a share nine times in ten, but another choice of orbitals often changes a share by 10 to 60% of itself, and typically moves a centre by 0.1 eV, or by 0.3 for an early metal's d and 0.7 for a metal's p."}, "notes": ["Our DFT code projects the states on free atoms' orbitals, made orthogonal by Löwdin's method, and our own script averages over energy, so counts and shares are approximate.", "A shell's centre is the mean energy of the middle 80% of its filled states, over all its element's atoms, and its marks are the means around their 10% and 90% points. Its count includes its share of the bonds, so a formally empty shell has one too.", "Energies are from the Fermi level, and states are counted down to −12 eV, or −17 for Y 4d, Ge 4s and Ge 4p. A shell may have gaps between its marks, so its centre is a mean and needn't be a level. Weight in a distant band can pull a mark far out, and the centre too.", "Densities of states are of both spins, and are converged to about 5%, except beside narrow peaks and in dips. Those at the Fermi level are averaged over about 0.1 eV, so beside a steep edge they take in its tail.", "The rest of the states lies in shells that aren't named, such as most elements' outer s, or in no orbital, as between the atoms. Most metals' empty p shells aren't projected on, so their neighbours' counts and shares take in part of that weight.", "The d shell of Y is wide enough to take in part of the neighbours' states, so its weight in the filled states and at the Fermi level can be too high.", "The remaining notes are on the crystal's structure and ground state.", "r²SCAN can give a metal moments that are too large, or that the real one lacks, and can choose the wrong order."], "structure": {"cell": {"a": 8.007, "c": 4.192}, "sites": [["Y", "3f", 0.4074, 0, 0], ["Y", "3g", 0.7424, 0, 0.5], ["Pd", "1a", 0, 0, 0], ["Ge", "2d", "1/3", "2/3", 0.5]], "relaxed_in": "r²SCAN", "starting_structure": "a calculated one from the Open Quantum Materials Database"}, "values": {"filled_shells": {"Y 4d": {"electrons_per_atom": 2.0, "centre_eV": -1.5, "lower_mark_eV": -4.5, "upper_mark_eV": -0.2}, "Pd 4d": {"electrons_per_atom": 9.2, "centre_eV": -3.46, "lower_mark_eV": -3.7, "upper_mark_eV": -2.9}, "Ge 4s": {"electrons_per_atom": 1.4, "centre_eV": -8.15, "lower_mark_eV": -8.5, "upper_mark_eV": -6.8}, "Ge 4p": {"electrons_per_atom": 3.3, "centre_eV": -1.94, "lower_mark_eV": -3.2, "upper_mark_eV": -0.6}}, "states_at_the_fermi_level_per_eV_per_atom": 0.67, "mean_states_per_eV_per_atom_in_ranges_from_the_fermi_level": {"−1.5 to 0 eV": 0.72, "−0.3 to 0 eV": 1.0, "0 to 0.3 eV": 0.39, "0 to 1.5 eV": 0.81}, "shares_at_the_fermi_level_percent": {"Y 4d": 72, "Ge 4p": 10, "Pd 4d": 3, "Ge 4s": 1, "the rest": 14}, "states_at_the_fermi_level_per_eV_per_atom_of_its_element": {"Y 4d": 0.72, "Pd 4d": 0.17, "Ge 4s": 0.022, "Ge 4p": 0.3}}, "ground_state": {"method": "r²SCAN", "program": "our DFT code", "energy_above_hull_meV_per_atom": 68, "magnetic_order": "ferromagnetic"}, "notes_on_the_results": {"notes": ["Within 1.5 eV of the Fermi level the density of states, per eV and atom and averaged over about 0.1 eV, is highest (1.38) at +0.70 eV. It stays above half of that from +0.53 to +1.33 eV. Within 1.5 eV of the Fermi level it is lowest (0.31) at −1.20 eV."]}, "run_times": {"this_property": ["Our DFT code, r²SCAN single point with density of states (9 atoms, 225 k-points, 1,600-point k-mesh for the density of states, spin-polarised): 51 s on 16 vCPUs (AMD EPYC)."]}}